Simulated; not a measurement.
{"formula": "Ba(OH)I", "space_group": "Pnma", "property": "phonon spectrum", "method": {"name": "harmonic phonons by finite displacements in r²SCAN+rVV10", "program": "The DFT code for the forces and phonopy 4.13 for the interpolation, with our own scripts for the force constants and sums", "known_error": "In our tests of r²SCAN on insulators without moments, the highest optical frequency at Γ, without any longitudinal shift, was typically 1.3% from the measured one (91 crystals) and the entropy at 298 K 1.2% (62), with nine in ten within about 6 and 4%, but one soft polar mode was 30% too low."}, "notes": ["The force constants are from frozen waves at 8 distinct wavevectors, on a superlattice that is at least 8 Å across.", "The LO–TO splitting is from Born charges and ε∞ found by perturbation theory with r²SCAN.", "The optical frequencies at Γ are without the shift of the longitudinal modes.", "On a superlattice under 10 Å across the displacements may be off by 5% or more, since it has few of the long waves on which they rest.", "The sums over the modes are given whether or not the crystal survives to each temperature, and leave out anharmonicity and thermal expansion.", "An instability between the calculated wavevectors could be missed, as could a weak one to a uniform strain.", "The Debye temperature is that of a Debye spectrum with the same mean frequency, and can lie far from the usual one, which rests on the sound waves.", "The dispersion's lines are in the reciprocal axes of the conventional cell, and run from Γ up to the wave that doubles the primitive cell. A point with * is interpolated, which is least sure for the lowest branches, and can make a real mode imaginary. At ζ = 0 the longitudinal modes have their shift for that direction. On a superlattice under 10 Å across, a low mode with * can be off by half or more, as one was in our test of HfVGe.", "Wavevectors q are in the reciprocal axes of the conventional cell.", "The values leave out spin–orbit coupling.", "The remaining notes are on the crystal's structure and ground state.", "The gap in r²SCAN+rVV10 is typically 20 to 30% too narrow, by our tests.", "With spin–orbit coupling a gap in r²SCAN+rVV10 is usually too narrow, so it needn't be nearer the real one than the gap without."], "values": {"has_imaginary_modes": false, "highest_frequency_cm-1": 3762, "optical_frequencies_at_gamma_cm-1": [36, 37, 42, 46, 49, 52, 57, 62, 62, 65, 67, 72, 80, 82, 82, 83, 85, 86, 88, 117, 121, 225, 226, 238, 250, 257, 257, 266, 267, 269, 269, 284, 296, 490, 491, 493, 499, 499, 502, 505, 531, 3760, 3760, 3761, 3761], "highest_longitudinal_frequency_at_gamma_cm-1": 3762, "frequencies_at_zone_boundary_cm-1": {"q = (0, 0, 1/2)": [23, 23, 23, 23, 37, 37, 49, 49, 50, 50, 60, 60, 67, 67, 77, 77, 82, 82, 87, 87, 94, 94, 119, 119, 226, 226, 252, 252, 257, 257, 267, 267, 269, 269, 300, 300, 492, 492, 494, 494, 504, 504, 521, 521, 3760, 3760, 3762, 3762], "q = (1/2, 0, 0)": [28, 28, 30, 30, 40, 40, 46, 46, 59, 59, 59, 59, 61, 61, 77, 77, 83, 83, 85, 85, 87, 87, 122, 122, 227, 227, 245, 245, 257, 257, 267, 267, 269, 269, 299, 299, 496, 496, 496, 496, 503, 503, 521, 521, 3761, 3761, 3762, 3762], "q = (1/2, 0, 1/2)": [31, 31, 32, 32, 38, 38, 44, 44, 56, 56, 60, 60, 70, 70, 74, 74, 80, 80, 83, 83, 88, 88, 123, 123, 228, 228, 244, 244, 257, 257, 267, 267, 269, 269, 302, 302, 496, 496, 503, 503, 503, 503, 509, 509, 3761, 3761, 3762, 3762], "q = (0, 1/2, 0)": [36, 36, 45, 45, 58, 58, 61, 61, 63, 63, 71, 71, 73, 73, 79, 79, 80, 80, 80, 80, 118, 118, 122, 122, 224, 224, 226, 226, 242, 242, 243, 243, 313, 313, 313, 313, 492, 492, 495, 495, 512, 512, 551, 551, 3759, 3759, 3760, 3760], "q = (0, 1/2, 1/2)": [39, 39, 41, 41, 60, 60, 61, 61, 63, 63, 72, 72, 72, 72, 76, 76, 79, 79, 82, 82, 117, 117, 124, 124, 224, 224, 226, 226, 242, 242, 243, 243, 311, 311, 315, 315, 490, 490, 497, 497, 512, 512, 552, 552, 3760, 3760, 3760, 3760], "q = (1/2, 1/2, 1/2)": [40, 40, 40, 40, 62, 62, 62, 62, 67, 67, 67, 67, 73, 73, 73, 73, 81, 81, 81, 81, 121, 121, 121, 121, 225, 225, 225, 225, 243, 243, 243, 243, 313, 313, 313, 313, 492, 492, 492, 492, 529, 529, 529, 529, 3760, 3760, 3760, 3760], "q = (1/2, 1/2, 0)": [41, 41, 41, 41, 58, 58, 58, 58, 68, 68, 68, 68, 74, 74, 74, 74, 81, 81, 81, 81, 120, 120, 120, 120, 225, 225, 225, 225, 243, 243, 243, 243, 313, 313, 313, 313, 492, 492, 492, 492, 529, 529, 529, 529, 3760, 3760, 3760, 3760]}, "dispersion_cm-1": {"(ζ, 0, 0)": {"ζ = 0": [0, 0, 0, 36, 37, 42, 46, 49, 52, 57, 62, 64, 65, 67, 72, 80, 82, 83, 85, 86, 88, 99, 117, 121, 225, 226, 238, 257, 257, 258, 266, 267, 269, 269, 284, 318, 491, 493, 499, 499, 502, 505, 514, 531, 3760, 3760, 3761, 3762], "ζ = 1/4*": [16, 16, 31, 34, 35, 39, 46, 47, 51, 54, 62, 64, 66, 70, 72, 79, 81, 83, 83, 84, 89, 95, 119, 122, 226, 227, 239, 254, 257, 257, 267, 267, 269, 269, 289, 312, 493, 494, 498, 500, 500, 505, 516, 528, 3760, 3761, 3761, 3762], "ζ = 1/2": [28, 28, 30, 30, 40, 40, 46, 46, 59, 59, 59, 59, 61, 61, 77, 77, 83, 83, 85, 85, 87, 87, 122, 122, 227, 227, 245, 245, 257, 257, 267, 267, 269, 269, 299, 299, 496, 496, 496, 496, 503, 503, 521, 521, 3761, 3761, 3762, 3762]}, "(0, ζ, 0)": {"ζ = 0": [0, 0, 0, 36, 37, 42, 46, 49, 52, 57, 62, 62, 65, 72, 80, 82, 82, 83, 85, 86, 86, 88, 117, 121, 225, 226, 238, 250, 257, 266, 267, 269, 269, 284, 296, 300, 490, 493, 499, 499, 502, 505, 531, 548, 3760, 3760, 3761, 3761], "ζ = 1/4*": [27, 29, 32, 41, 43, 52, 56, 60, 61, 62, 65, 65, 70, 76, 77, 78, 79, 81, 83, 88, 107, 112, 114, 116, 221, 221, 232, 235, 251, 255, 255, 261, 297, 298, 300, 310, 491, 494, 495, 508, 509, 515, 524, 553, 3760, 3760, 3760, 3760], "ζ = 1/2": [36, 36, 45, 45, 58, 58, 61, 61, 63, 63, 71, 71, 73, 73, 79, 79, 80, 80, 80, 80, 118, 118, 122, 122, 224, 224, 226, 226, 242, 242, 243, 243, 313, 313, 313, 313, 492, 492, 495, 495, 512, 512, 551, 551, 3759, 3759, 3760, 3760]}, "(0, 0, ζ)": {"ζ = 0": [0, 0, 0, 36, 38, 42, 46, 49, 52, 57, 62, 62, 65, 67, 72, 80, 82, 83, 85, 86, 88, 100, 117, 121, 225, 226, 250, 254, 257, 257, 266, 267, 269, 269, 296, 303, 490, 491, 493, 499, 499, 505, 512, 531, 3760, 3761, 3761, 3761], "ζ = 1/4*": [12, 12, 19, 33, 34, 41, 49, 51, 52, 53, 59, 61, 65, 70, 72, 81, 82, 83, 85, 87, 89, 98, 118, 120, 225, 226, 251, 254, 257, 257, 266, 267, 269, 269, 297, 302, 490, 492, 493, 496, 501, 505, 514, 528, 3760, 3761, 3761, 3761], "ζ = 1/2": [23, 23, 23, 23, 37, 37, 49, 49, 50, 50, 60, 60, 67, 67, 77, 77, 82, 82, 87, 87, 94, 94, 119, 119, 226, 226, 252, 252, 257, 257, 267, 267, 269, 269, 300, 300, 492, 492, 494, 494, 504, 504, 521, 521, 3760, 3760, 3762, 3762]}}, "density_of_states": {"bin_width_cm-1": 200, "percent_of_modes": [50, 25, 17, 0, 0, 0, 0, 0, 0, 0, 0, 0, 0, 0, 0, 0, 0, 0, 8]}, "mean_frequency_cm-1": 498, "mean_frequency_by_element_cm-1": {"Ba": 89, "O": 326, "H": 1514, "I": 64}, "debye_temperature_of_the_mean_frequency_K": 956, "widest_gap_cm-1": 3204, "branch_groups": [{"branches": 24, "range_cm-1": [0, 124], "kinetic_energy_percent": {"I": 50, "Ba": 46}}, {"branches": 12, "range_cm-1": [220, 318], "kinetic_energy_percent": {"O": 88}}, {"branches": 8, "range_cm-1": [489, 555], "kinetic_energy_percent": {"H": 94}}, {"branches": 4, "range_cm-1": [3759, 3762], "kinetic_energy_percent": {"H": 94}}], "zero_point_energy_meV_per_atom": 92.6, "vibrational_free_energy_meV_per_atom": {"50 K": 91, "100 K": 86, "200 K": 64, "298 K": 34, "600 K": -97, "1000 K": -325}, "vibrational_entropy_J_per_K_mol_atoms": {"50 K": 6.8, "100 K": 14.7, "200 K": 25.9, "298 K": 33.7, "600 K": 48.7, "1000 K": 60.2}, "isochoric_heat_capacity_J_per_K_mol_atoms": {"50 K": 9.2, "100 K": 13.7, "200 K": 18.4, "298 K": 20.4, "600 K": 22.2, "1000 K": 22.9}, "isochoric_specific_heat_at_298_K_J_per_g_K": 0.29, "mean_on_site_force_constant_N_per_m": {"Ba": 92, "O": 324, "H": 274, "I": 34}, "rms_displacement_along_one_axis_at_298_K_Å": {"Ba": 0.133, "O": 0.137, "H": 0.235, "I": 0.144}, "rms_displacement_along_one_axis_at_0_K_Å": {"Ba": 0.044, "O": 0.07, "H": 0.166, "I": 0.048}, "rms_displacement_by_axis_at_298_K_Å": {"Ba": {"a": 0.131, "b": 0.11, "c": 0.155}, "O": {"a": 0.135, "b": 0.123, "c": 0.152}, "H": {"a": 0.227, "b": 0.263, "c": 0.21}, "I": {"a": 0.137, "b": 0.146, "c": 0.149}}}, "structure": {"cell": {"a": 7.981, "b": 4.481, "c": 11.002}, "sites": [["Ba", "4c", 0.1884, 0.25, 0.0813], ["O", "4c", 0.3676, 0.25, 0.4646], ["H", "4c", 0.285, 0.25, 0.4005], ["I", "4c", 0.4695, 0.25, 0.8195]], "relaxed_in": "r²SCAN+rVV10", "starting_structure": "a calculated one from the Materials Project"}, "ground_state": {"method": "r²SCAN+rVV10", "program": "dft", "energy_above_hull_meV_per_atom": 0, "magnetic_order": "none"}, "notes_on_the_results": {"notes": ["The zone's boundary is listed only where a wave doubles the cell. The softest mode there has 52% of its kinetic energy on Ba and 42% on I, and moves the atoms mostly along a. H moves furthest."]}, "run_times": {"this_property": ["r²SCAN+rVV10 single point (16 atoms, 32 k-points): 25 s on 4 vCPUs (AMD EPYC).", "r²SCAN+rVV10 single point, 64 runs: from 7 s (16 atoms, 32 k-points) to 22 s (32 atoms, 16 k-points) on 16 vCPUs (AMD EPYC), summing to 14 min.", "r²SCAN DFPT permittivity and Born charges with their ground state (16 atoms, 30 k-points, further k-points of its own for the field's response): 22 s on 16 vCPUs (AMD EPYC).", "phonopy, phonon spectrum and thermal properties from given force constants (16 atoms): 3 s on 4 vCPUs (AMD EPYC).", "phonopy, phonon density of states from given force constants (16 atoms): 2 s on 4 vCPUs (AMD EPYC).", "phonopy, phonon dispersion from given force constants (16 atoms): 1 s on 4 vCPUs (AMD EPYC).", "Together these used 3.8 vCPU-hours."]}}